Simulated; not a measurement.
{"formula": "Hf2MnRu", "space_group": "Fm-3m", "property": "relaxed structure and formation energy", "method": {"name": "r²SCAN", "program": "our DFT code", "known_error": "On magnetic metals in our tests, it missed measured formation enthalpies by 0.08 eV per atom and volumes by 2% on average. Its competing phases and elements may have used any of our builds. Put on one zero, their energies agreed within 0.13 meV per atom in nine of ten, but about one magnetic run in fifty ended in another state."}, "notes": ["A learned potential took the relaxation's first steps, and DFT finished it. No distortion of lower symmetry was looked for, except any that an order of spins or orbitals brings, so the crystal may be unstable against one.", "The values with spin–orbit coupling rest on a further run, with no atom moved and the spins started along c. All the others leave it out. In our tests on six compounds, our DFT code and VASP differed by 0.01 eV per atom on average in the coupling's effect on the formation energy.", "The hull is built from a list of measured and predicted phases of these elements, in the same method. Most of those were relaxed by a learned potential and then loosely by DFT, which in a few left the potential's cell as it was.", "In our tests the cohesive energies of 22 transition metals missed by 0.4 eV per atom on average, and a compound carries its elements' errors in proportion.", "The states at the Fermi level are averaged over about 0.1 eV.", "The formation energy is relative to hcp Hf, antiferromagnetic δ-Mn (lower in r²SCAN than its usual form) and hcp Ru.", "Our list of phases has no other structure of this formula, so none was compared.", "r²SCAN can give a metal moments that are too large, or that the real one lacks, and can choose the wrong order."], "caution": "Some of these results are doubtful; see the notes after them.", "values": {"formation_energy_eV_per_atom": -0.4, "energy_above_hull_meV_per_atom": 104, "cohesive_energy_eV_per_atom": 5.96, "band_gap_eV": 0.0, "states_at_fermi_level_per_eV_per_atom": 0.54, "unenhanced_sommerfeld_coefficient_mJ_per_K2_per_mol_of_atoms": 1.26, "density_g_per_cm3": 12.73, "volume_Å3_per_atom": 16.73, "magnetic_order": "ferromagnetic", "kind_of_order_is_decided_in_this_method": true, "net_moment_μB_per_formula_unit": 1.17, "formation_energy_with_spin_orbit_eV_per_atom": -0.412, "band_gap_with_spin_orbit_eV": 0.0, "states_at_fermi_level_with_spin_orbit_per_eV_per_atom": 0.58, "dimensions_of_bonding": 3, "is_polar": false, "nearest_neighbours_Å": {"Hf–Mn": 2.79, "Hf–Ru": 2.79}, "neighbours": {"Hf": "4 Ru at 2.79 Å, 4 Mn at 2.79 Å and 6 Hf at 3.22 Å", "Mn": "8 Hf at 2.79 Å and 6 Ru at 3.22 Å", "Ru": "8 Hf at 2.79 Å and 6 Mn at 3.22 Å"}, "lowest_mixture_of_other_formulas": [{"formula": "HfRu", "space_group": "Pm-3m", "share_of_atoms": 0.5, "formation_energy_eV_per_atom": -0.864, "structure_is_from": "the Materials Project"}, {"formula": "HfMn2", "space_group": "P6_3/mmc", "share_of_atoms": 0.375, "formation_energy_eV_per_atom": -0.192, "structure_is_from": "the Materials Project"}, {"formula": "Hf", "share_of_atoms": 0.125}], "energy_above_that_mixture_meV_per_atom": 104}, "structure": {"cell": {"a": 6.445}, "sites": [["Hf", "8c", 0.25, 0.25, 0.25], ["Mn", "4a", 0, 0, 0], ["Ru", "4b", 0.5, 0.5, 0.5]], "relaxed_in": "r²SCAN", "before_relaxation": {"source": "a calculated one from the Alexandria database", "space_group": "Fm-3m", "cell": {"a": 6.407}, "sites": [["Hf", "8c", 0.25, 0.25, 0.25], ["Mn", "4a", 0, 0, 0], ["Ru", "4b", 0.5, 0.5, 0.5]]}}, "notes_on_the_results": {"notes": ["The relaxed crystal is itself among the listed phases, one built by analogy with a form of Hf₂TcRu.", "In its magnetic order, a distortion strains the crystal by up to 1.3% and shifts atoms by up to 0.06 Å, which is averaged out in the structure that is given."]}, "run_times": {"relaxation_and_ground_state": ["The learned potential PET-OMat, first guess at the structure, which DFT may not use (4 atoms): 12 s on 4 vCPUs (AMD EPYC).", "Our DFT code, r²SCAN single point, 8 runs: from 6 s (4 atoms, 9×9×9 k-mesh, light settings) to 41 s (8 atoms, 432 k-points, spin-polarised, light settings) on 4 vCPUs (Intel Xeon), summing to 2.6 min.", "Our DFT code, r²SCAN single point (8 atoms, 864 k-points, spin-polarised): 21 s on 16 vCPUs (Intel Xeon).", "Our DFT code, r²SCAN relaxation, 2 runs (4 atoms, 8×8×8 k-mesh, spin-polarised, 5 steps): 13 to 17 s each on 4 vCPUs (Intel Xeon).", "Our DFT code, r²SCAN relaxation, 4 runs (spin-polarised): from 18 s (8 atoms, 256 k-points, 5 steps) to 43 s (8 atoms, 640 k-points, 12 steps) on 16 vCPUs, summing to 2.0 min.", "Our DFT code, r²SCAN single point, 4 runs (spin-polarised): from 15 s (4 atoms, 9×9×9 k-mesh, light settings) to 4.5 min (8 atoms, 432 k-points, light settings) on 4 vCPUs (Intel Xeon), summing to 6.6 min.", "Our DFT code, r²SCAN single point, 2 runs (16 atoms, spin-polarised, light settings): 1.7 min (216 k-points) and 8.2 min (256 k-points) on 16 vCPUs (Intel Xeon).", "Our DFT code, r²SCAN relaxation (8 atoms, 256 k-points, spin-polarised, 5 steps): 25 s on 16 vCPUs (AMD EPYC).", "Our DFT code, r²SCAN single point with band energies (8 atoms, 640 k-points, bands at 157 k-points, spin-polarised): 29 s on 16 vCPUs (Intel Xeon).", "Our DFT code, r²SCAN single point with density of states (8 atoms, 245 k-points, 1,960-point k-mesh for the density of states, spin-polarised): 8 s on 16 vCPUs (AMD EPYC).", "Our DFT code, r²SCAN+SOC single point with density of states (8 atoms, 245 k-points, 1,960-point k-mesh for the density of states): 81 s on 16 vCPUs (Intel Xeon).", "Together these used 4.6 vCPU-hours."]}}